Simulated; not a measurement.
{"material": "amorphous SiO₂/largely crystalline HfO₂ with an oxide layer of 50% Be and 50% Ra", "family": "dipole layers between amorphous silica and largely crystalline hafnia", "design": {"dopant": "Ra", "codopant": "Be", "share": 50}, "added_cations_1e14_per_cm2": {"Be": 3.63, "Ra": 3.63}, "method": "Learned potentials made this structure. NEP89 quenched the two films, and PET-MAD relaxed them, and then, with every mass set to 25 u, melted the middle of the stack at 5000 K, held it at 3200 K for 4.5 ps, cooled it to 1400 K in 9 ps and then to 100 K, and relaxed it. r²SCAN at 500 eV (PAW, Γ point, dipole correction) then relaxed it for up to 12 steps, towards 0.12 eV/Å. Atoms tagged 0 stayed where the potentials put them, and those tagged 2 moved as one body. The undoped stacks' and crystalline oxides' values were calculated beforehand in the DFT code, with the same PAW files. A threshold shift is the vacuum step of a blank, which is the same stack with a layer of HfO₂, less this stack's.", "check_against_measurements": "This method missed its check: for six elements, differences between mean shifts were 0.32 V off, where 0.25 was allowed and predicting no change gives 0.44. That supports a large change's direction, and not its size. The other quantities are unchecked. No measured shift was compared for Be. No measured shift was compared for Ra.", "limits": "There is no silicon channel, gate metal or fixed charge, and the layer was put at the interface by hand. The potentials have no explicit long-range electrostatics. PET-MAD's energies favour large dipoles more than r²SCAN's do, so it probably exaggerates differences between layers. The slab's free faces can set its gap. The melt's height is fixed by an assumed volume for each oxide, which the added thickness mostly repeats.", "note": "This is one small glass. Its step scatters from glass to glass by 0.6 to 1.2 V, depending on the layer, so only the mean of many is a prediction. A state's shares are as the DFT code divides it among the atoms, and another division would give other shares.", "zero_of_the_shifts": "The blank only adds HfO₂ to HfO₂, which should shift nothing, yet its vacuum step lies 0.26 ± 0.05 V from that of the stack with no layer, for an unknown cause. So the zero of these shifts is unsure by about that much, and those from the blank were mostly more negative than the measured ones.", "threshold_shift_of_all_cells_V": {"mean": -0.628, "standard_error": 0.077, "cells": 128, "mean_from_the_stack_with_no_layer": -0.363}, "r2SCAN": {"vacuum_step_hafnia_less_silica_eV": 0.033, "slab_gap_eV": 3.382, "highest_filled_state_shares": {"O": 0.94, "Si": 0.0, "Hf": 0.05, "Be": 0.0, "Ra": 0.0}, "lowest_empty_state_shares": {"O": 0.58, "Si": 0.4, "Hf": 0.01, "Be": 0.01, "Ra": 0.01}, "threshold_shift_V": -1.553, "largest_force_left_eV_per_angstrom": 0.045, "dopants": {"Be": {"effective_coordination_number": 3.15, "oxygen_bond_angstrom": 1.55, "share_of_its_oxygens_on_Si": 0.82, "share_of_its_oxygens_on_Hf": 0.27}, "Ra": {"effective_coordination_number": 6.56, "oxygen_bond_angstrom": 2.835, "share_of_its_oxygens_on_Si": 0.45, "share_of_its_oxygens_on_Hf": 0.64}}, "Si_O_Si_bridges": 40, "oxygens_on_one_Si": 15, "O_O_bonds": 0}, "structure_from_the_learned_potentials": {"cell_angstrom": [10.5, 10.5, 29.0], "elements": "O Si O Si O O O Si O O Si Si O O Si Si O Si O Si O O O O O O Si O O Si Si O Si O O O O O O O O O Si O Si Si Si Si O O O O O O O O Si Si O O O O Si Si O O Si O O O O Si O O Hf O Hf O O O O O O O Hf Hf O Hf O O O O O O O O O O O Hf O Hf O O O Hf Hf O Hf O Hf O O O O Hf O O O O O Hf Hf Hf O Hf O Hf O O O O O Hf Hf O Hf Hf Hf O Hf O Hf O O Be O Ra O O O Ra Ra Be O Be O O Ra Be", "tags": "1001101011100111000101100011100111001000000110010111100010001011001111101211211111111112221221112222222121112221222121212221111122212112222111221111111111111111", "positions_angstrom": [[8.208, 2.999, 13.71], [8.084, 5.656, 6.662], [2.458, 1.23, 7.858], [1.345, 2.269, 11.114], [4.118, 6.308, 10.05], [4.621, 7.228, 5.567], [2.137, 3.11, 9.963], [8.967, 0.831, 7.247], [3.854, 7.74, 12.305], [4.281, 10.422, 12.823], [3.431, 3.825, 12.578], [7.81, 8.662, 6.864], [7.625, 8.585, 8.497], [3.603, 8.727, 14.753], [3.188, 6.629, 11.356], [6.807, 9.427, 9.714], [8.011, 5.58, 8.291], [2.859, 3.557, 5.829], [8.404, 7.239, 6.335], [7.081, 7.891, 12.466], [5.014, 1.647, 7.305], [6.277, 1.64, 12.013], [10.367, 2.691, 11.66], [6.356, 9.006, 6.232], [0.539, 3.223, 8.027], [4.599, 8.04, 8.031], [6.067, 2.98, 11.059], [8.403, 6.505, 10.769], [8.554, 8.413, 12.9], [5.016, 5.669, 5.981], [3.93, 6.607, 8.457], [0.234, 9.931, 13.698], [1.265, 7.414, 9.287], [3.812, 3.78, 14.134], [9.648, 1.973, 6.298], [4.716, 5.544, 7.559], [1.214, 0.806, 10.459], [10.43, 6.488, 9.015], [6.643, 5.344, 5.897], [5.637, 10.237, 8.82], [2.336, 6.854, 8.215], [2.965, 3.714, 7.441], [6.07, 1.26, 8.452], [7.232, 4.041, 11.174], [4.376, 8.897, 13.362], [10.417, 3.417, 6.508], [4.815, 8.59, 6.501], [9.547, 9.728, 12.649], [9.85, 0.458, 8.541], [9.95, 9.577, 11.049], [8.492, 0.47, 12.812], [2.358, 2.557, 12.377], [1.761, 7.148, 10.796], [3.967, 4.629, 5.234], [7.546, 1.38, 7.805], [0.984, 8.976, 9.106], [10.275, 3.723, 15.784], [3.644, 0.997, 6.716], [3.87, 9.921, 6.286], [9.304, 4.615, 6.277], [2.844, 5.298, 12.234], [1.226, 3.705, 5.526], [8.891, 6.374, 9.331], [9.648, 3.338, 12.971], [8.76, 9.914, 6.459], [3.258, 1.998, 5.47], [0.178, 10.238, 9.764], [4.667, 3.59, 11.595], [5.869, 2.402, 9.572], [9.256, 4.89, 12.648], [6.667, 4.914, 18.03], [2.073, 2.758, 8.393], [8.424, 5.186, 19.866], [3.244, 9.084, 21.944], [8.361, 3.764, 18.372], [8.444, 7.677, 20.162], [1.492, 7.969, 22.229], [4.99, 5.178, 19.951], [1.274, 3.769, 16.368], [5.358, 1.675, 14.503], [0.15, 3.101, 14.255], [8.456, 10.34, 20.056], [5.033, 2.433, 20.121], [3.7, 7.567, 17.923], [5.086, 9.01, 18.489], [3.27, 6.441, 19.611], [3.414, 4.968, 17.947], [10.243, 0.056, 23.332], [8.492, 4.154, 23.758], [4.99, 4.153, 23.766], [6.001, 8.55, 13.534], [8.494, 1.348, 23.707], [1.495, 9.408, 23.756], [5.005, 7.735, 20.117], [6.161, 4.261, 15.128], [1.512, 10.419, 19.622], [10.242, 9.084, 21.943], [8.491, 9.406, 23.758], [4.992, 6.597, 23.709], [3.244, 5.304, 23.334], [10.24, 1.307, 21.748], [3.244, 0.053, 23.335], [1.489, 6.598, 23.701], [8.606, 2.404, 19.878], [1.488, 1.349, 23.705], [10.263, 0.863, 19.678], [10.279, 6.257, 19.627], [1.638, 5.189, 19.813], [6.743, 0.054, 23.334], [3.245, 3.834, 21.943], [8.491, 2.718, 22.232], [9.794, 10.401, 17.904], [6.738, 3.835, 21.945], [3.244, 1.307, 21.752], [4.993, 9.405, 23.762], [1.711, 3.808, 18.366], [6.737, 6.558, 21.752], [3.333, 2.456, 18.145], [6.74, 9.086, 21.942], [1.276, 2.426, 19.847], [10.242, 6.556, 21.748], [8.491, 7.969, 22.232], [6.741, 5.303, 23.336], [3.261, 0.96, 19.538], [6.753, 7.695, 18.122], [8.444, 8.912, 18.566], [10.25, 4.584, 18.317], [7.799, 4.9, 14.272], [1.495, 4.156, 23.758], [3.244, 6.557, 21.751], [4.996, 1.348, 23.711], [6.66, 2.403, 18.09], [8.494, 6.595, 23.702], [5.02, 3.708, 18.569], [6.729, 6.311, 19.642], [10.244, 3.832, 21.943], [4.992, 7.967, 22.233], [1.494, 2.718, 22.231], [10.243, 5.304, 23.331], [9.889, 7.512, 18.085], [6.773, 1.041, 19.635], [5.056, 10.416, 19.963], [4.992, 2.717, 22.235], [6.741, 1.309, 21.751], [7.622, 0.148, 10.318], [7.982, 5.295, 11.662], [6.806, 10.181, 18.009], [1.451, 8.904, 17.412], [7.046, 6.27, 12.868], [3.627, 10.288, 17.889], [9.269, 2.766, 16.672], [4.231, 6.224, 15.605], [7.725, 0.888, 15.521], [5.171, 3.172, 14.635], [1.524, 7.625, 20.003], [5.284, 1.061, 13.109], [9.322, 5.047, 15.526], [6.53, 8.385, 10.964], [2.288, 0.848, 14.648], [7.536, 0.761, 11.687]]}, "structure_after_r2SCAN": {"cell_angstrom": [10.5, 10.5, 29.0], "elements": "O Si O Si O O O Si O O Si Si O O Si Si O Si O Si O O O O O O Si O O Si Si O Si O O O O O O O O O Si O Si Si Si Si O O O O O O O O Si Si O O O O Si Si O O Si O O O O Si O O Hf O Hf O O O O O O O Hf Hf O Hf O O O O O O O O O O O Hf O Hf O O O Hf Hf O Hf O Hf O O O O Hf O O O O O Hf Hf Hf O Hf O Hf O O O O O Hf Hf O Hf Hf Hf O Hf O Hf O O Be O Ra O O O Ra Ra Be O Be O O Ra Be", "tags": "1001101011100111000101100011100111001000000110010111100010001011001111101211211111111112221221112222222121112221222121212221111122212112222111221111111111111111", "positions_angstrom": [[8.133, 2.998, 13.626], [8.084, 5.656, 6.662], [2.458, 1.23, 7.858], [1.274, 2.268, 11.082], [4.114, 6.29, 10.04], [4.621, 7.228, 5.567], [2.11, 3.11, 9.954], [8.967, 0.831, 7.247], [3.861, 7.683, 12.309], [4.29, 10.385, 12.68], [3.358, 3.772, 12.544], [7.81, 8.662, 6.864], [7.625, 8.585, 8.497], [3.567, 8.771, 14.696], [3.181, 6.604, 11.35], [6.811, 9.434, 9.714], [8.011, 5.58, 8.291], [2.859, 3.557, 5.829], [8.404, 7.239, 6.335], [7.06, 7.909, 12.467], [5.014, 1.647, 7.305], [6.291, 1.63, 11.954], [10.272, 2.712, 11.529], [6.356, 9.006, 6.232], [0.539, 3.223, 8.027], [4.599, 8.04, 8.031], [6.034, 2.982, 11.04], [8.382, 6.538, 10.752], [8.533, 8.419, 12.893], [5.016, 5.669, 5.981], [3.93, 6.607, 8.457], [0.243, 9.886, 13.691], [1.264, 7.416, 9.289], [3.728, 3.712, 14.098], [9.648, 1.973, 6.298], [4.716, 5.544, 7.559], [1.188, 0.8, 10.441], [10.43, 6.488, 9.015], [6.643, 5.344, 5.897], [5.637, 10.237, 8.82], [2.336, 6.854, 8.215], [2.965, 3.714, 7.441], [6.07, 1.26, 8.452], [7.136, 4.108, 11.142], [4.356, 8.905, 13.318], [10.417, 3.417, 6.508], [4.815, 8.59, 6.501], [9.562, 9.713, 12.651], [9.85, 0.458, 8.541], [9.936, 9.538, 11.033], [8.526, 0.475, 12.758], [2.258, 2.547, 12.351], [1.759, 7.136, 10.789], [3.967, 4.629, 5.234], [7.546, 1.38, 7.805], [0.984, 8.976, 9.106], [10.266, 3.634, 15.655], [3.644, 0.997, 6.716], [3.87, 9.921, 6.286], [9.304, 4.615, 6.277], [2.824, 5.265, 12.202], [1.226, 3.705, 5.526], [8.889, 6.381, 9.33], [9.565, 3.327, 12.873], [8.76, 9.914, 6.459], [3.258, 1.998, 5.47], [0.16, 10.223, 9.77], [4.597, 3.499, 11.577], [5.863, 2.423, 9.539], [9.192, 4.89, 12.578], [6.696, 4.792, 17.831], [2.073, 2.758, 8.393], [8.443, 5.063, 19.67], [3.259, 8.929, 21.716], [8.382, 3.646, 18.205], [8.454, 7.542, 19.933], [1.506, 7.814, 22.001], [5.001, 5.047, 19.731], [1.287, 3.598, 16.186], [5.26, 1.652, 14.39], [0.096, 3.055, 14.109], [8.463, 10.189, 19.843], [5.062, 2.3, 19.889], [3.677, 7.456, 17.717], [5.071, 8.889, 18.262], [3.268, 6.318, 19.384], [3.414, 4.842, 17.744], [10.257, -0.099, 23.104], [8.506, 3.999, 23.53], [5.005, 3.998, 23.537], [5.975, 8.551, 13.524], [8.508, 1.193, 23.479], [1.509, 9.253, 23.528], [5.019, 7.603, 19.888], [6.088, 4.249, 15.015], [1.512, 10.27, 19.363], [10.256, 8.929, 21.715], [8.505, 9.251, 23.53], [5.006, 6.442, 23.48], [3.258, 5.149, 23.106], [10.254, 1.152, 21.519], [3.259, -0.102, 23.107], [1.504, 6.443, 23.473], [8.614, 2.257, 19.677], [1.503, 1.194, 23.476], [10.27, 0.697, 19.453], [10.299, 6.154, 19.402], [1.652, 5.049, 19.621], [6.757, -0.101, 23.106], [3.259, 3.679, 21.715], [8.505, 2.563, 22.004], [9.768, 10.284, 17.666], [6.753, 3.68, 21.716], [3.258, 1.152, 21.524], [5.007, 9.25, 23.533], [1.727, 3.682, 18.185], [6.751, 6.403, 21.524], [3.35, 2.336, 17.929], [6.754, 8.93, 21.714], [1.29, 2.269, 19.622], [10.256, 6.401, 21.52], [8.505, 7.814, 22.004], [6.755, 5.148, 23.108], [3.248, 0.811, 19.292], [6.756, 7.568, 17.884], [8.449, 8.778, 18.341], [10.275, 4.492, 18.103], [7.758, 4.882, 14.231], [1.509, 4.001, 23.53], [3.258, 6.402, 21.522], [5.01, 1.193, 23.482], [6.689, 2.28, 17.876], [8.508, 6.44, 23.474], [5.041, 3.592, 18.353], [6.741, 6.186, 19.411], [10.258, 3.677, 21.715], [5.007, 7.812, 22.005], [1.508, 2.563, 22.002], [10.258, 5.149, 23.103], [9.883, 7.385, 17.851], [6.773, 0.903, 19.41], [5.042, 10.278, 19.738], [5.006, 2.562, 22.007], [6.755, 1.154, 21.522], [7.639, 0.16, 10.28], [7.91, 5.346, 11.653], [6.798, 10.055, 17.796], [1.43, 8.764, 17.022], [7.02, 6.286, 12.826], [3.637, 10.188, 17.632], [9.279, 2.661, 16.524], [4.063, 6.15, 15.424], [7.695, 0.817, 15.45], [5.128, 3.147, 14.53], [1.525, 7.478, 19.791], [5.256, 1.034, 13.007], [9.326, 4.975, 15.431], [6.516, 8.402, 10.956], [2.422, 0.999, 14.722], [7.568, 0.778, 11.652]]}, "run_times": ["melt and quench of 2 cells with the learned potential PET-MAD, 64 runs (160 atoms): 2,158 to 6,108 s each on 4 vCPUs (AMD EPYC, Intel Xeon).", "r²SCAN relaxation, 128 runs (160 atoms): 242 to 1,417 s each on 16 vCPUs (AMD EPYC, Intel Xeon).", "HSE06 single point, 4 runs (160 atoms): 644 to 973 s each on 16 vCPUs (AMD EPYC, Intel Xeon)."]}